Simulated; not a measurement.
{"formula": "C16H18O3", "space_group": "P2_1", "property": "orbital make-up of the electronic states", "method": {"name": "r²SCAN+rVV10, with Löwdin's projections of the states", "program": "our DFT code", "known_error": "In our tests on 61 crystals, our DFT code and VASP agreed within 0.05 eV on a centre and 1 point on a share nine times in ten, but another choice of orbitals often changes a share by 10 to 60% of itself, and typically moves a centre by 0.1 eV, or by 0.3 for an early metal's d and 0.7 for a metal's p."}, "notes": ["Our DFT code projects the states on free atoms' orbitals, made orthogonal by Löwdin's method, and our own script averages over energy, so counts and shares are approximate.", "A shell's centre is the mean energy of the middle 80% of its filled states, over all its element's atoms, and its marks are the means around their 10% and 90% points. Its count includes its share of the bonds, so a formally empty shell has one too.", "What a shell has below the lowest energy that is counted, as in the 2s bands of N, O and F, is left out, so its count can be short.", "Energies are from the valence-band top, and states are counted down to −12 eV. A shell may have gaps between its marks, so its centre is a mean and needn't be a level. Weight in a distant band can pull a mark far out, and the centre too.", "The shares of the highest filled and the lowest empty state are means over any states that are degenerate with them. Those within 0.3 eV can differ, since a flatter band nearby can outweigh that state.", "The rest of the states lies in shells that aren't named, such as most elements' outer s, or in no orbital, as between the atoms.", "The remaining notes are on the crystal's structure and ground state.", "In a crystal of molecules, the gap in r²SCAN+rVV10 was typically 35 to 45% narrower than by G₀W₀ in our tests."], "values": {"filled_shells": {"C 2p": {"electrons_per_atom": 2.8, "centre_eV": -4.87, "lower_mark_eV": -9.2, "upper_mark_eV": -1.4}, "H 1s": {"electrons_per_atom": 0.7, "centre_eV": -5.25, "lower_mark_eV": -9.7, "upper_mark_eV": -2.4}, "O 2p": {"electrons_per_atom": 4.5, "centre_eV": -3.88, "lower_mark_eV": -7.9, "upper_mark_eV": -0.7}}, "shares_within_0.3_eV_of_the_valence_band_top_percent": {"C 2p": 69, "O 2p": 25, "H 1s": 4, "the rest": 2}, "shares_within_0.3_eV_of_the_conduction_band_bottom_percent": {"C 2p": 75, "O 2p": 18, "H 1s": 3, "the rest": 4}, "shares_of_the_highest_filled_state_percent": {"C 2p": 69, "O 2p": 26, "H 1s": 4, "the rest": 2}, "shares_of_the_lowest_empty_state_percent": {"C 2p": 75, "O 2p": 18, "H 1s": 4, "the rest": 4}}, "structure": {"cell": {"a": 9.155, "b": 7.308, "c": 9.541, "beta": 90.3}, "sites": [["C", "2a", 0.0106, 0, 0.454], ["C", "2a", 0.082, 0.5124, 0.9759], ["C", "2a", 0.143, 0.3853, 0.0879], ["C", "2a", 0.1902, 0.5257, 0.8554], ["C", "2a", 0.2057, 0.0458, 0.6155], ["C", "2a", 0.2488, 0.6059, 0.2635], ["C", "2a", 0.2642, 0.0186, 0.7488], ["C", "2a", 0.2846, 0.1458, 0.5171], ["C", "2a", 0.2842, 0.4595, 0.1533], ["C", "2a", 0.3427, 0.5519, 0.9059], ["C", "2a", 0.3652, 0.7534, 0.2838], ["C", "2a", 0.3866, 0.5275, 0.0394], ["C", "2a", 0.404, 0.0817, 0.7817], ["C", "2a", 0.4226, 0.2118, 0.552], ["C", "2a", 0.4558, 0.0519, 0.9275], ["C", "2a", 0.4862, 0.1793, 0.6824], ["H", "2a", -0.0081, 0.1454, 0.4336], ["H", "2a", 0.0246, 0.965, 0.0618], ["H", "2a", 0.0642, 0.6489, 0.0198], ["H", "2a", 0.0812, 0.9437, 0.3724], ["H", "2a", 0.0648, 0.3622, 0.1725], ["H", "2a", 0.0933, 0.4277, 0.5469], ["H", "2a", 0.1615, 0.635, 0.7817], ["H", "2a", 0.146, 0.6727, 0.2344], ["H", "2a", 0.1678, 0.2528, 0.0404], ["H", "2a", 0.1884, 0.3986, 0.7933], ["H", "2a", 0.2017, 0.9469, 0.8277], ["H", "2a", 0.2296, 0.5328, 0.3617], ["H", "2a", 0.2428, 0.1738, 0.413], ["H", "2a", 0.3321, 0.8442, 0.3689], ["H", "2a", 0.3699, 0.8375, 0.1891], ["H", "2a", 0.3616, 0.2102, 0.1619], ["H", "2a", 0.4233, 0.5918, 0.8284], ["H", "2a", 0.481, 0.2909, 0.474], ["O", "2a", 0.0717, 0.9713, 0.5899], ["O", "2a", 0.3558, 0.3129, 0.227], ["O", "2a", 0.3635, 0.0455, 0.0216]], "relaxed_in": "r²SCAN+rVV10", "starting_structure": "a measured one from the Crystallography Open Database"}, "ground_state": {"method": "r²SCAN+rVV10", "program": "our DFT code", "energy_above_hull_meV_per_atom": 176, "magnetic_order": "none"}, "run_times": {"this_property": ["Our DFT code, r²SCAN+rVV10 single point with density of states (74 atoms, 36 k-points, 288-point k-mesh for the density of states): 1.9 min on 16 vCPUs (AMD EPYC)."]}}